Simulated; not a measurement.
{"formula": "ZrSe", "space_group": "Pnma", "property": "phonon spectrum", "method": {"name": "harmonic phonons by finite displacements in r²SCAN", "program": "The DFT code for the forces and phonopy 4.13 for the interpolation, with our own scripts for the force constants and sums", "known_error": "In our tests on crystals that r²SCAN makes metals without moments, the entropy at 298 K was typically 2% from the measured one and at worst 13% too low (13 crystals), the highest optical frequency at Γ, without any longitudinal shift, typically 4% and at worst 14% (14), and the zone's boundary wasn't tested."}, "notes": ["The force constants are from frozen waves at 10 distinct wavevectors, on a superlattice that is at least 14 Å across.", "The electrons are smeared by 0.15 eV, which weakens any anomaly that comes from the Fermi surface.", "The sums over the modes are given whether or not the crystal survives to each temperature, and leave out anharmonicity, thermal expansion and the electrons' part.", "The k-points can move a metal's low modes far: in our tests a denser mesh raised one by half in one metal, and made a large imaginary one real in another.", "An instability that the Fermi surface causes between the calculated wavevectors could be missed, as could a weak one to a uniform strain.", "The Debye temperature is that of a Debye spectrum with the same mean frequency, and can lie far from the usual one, which rests on the sound waves.", "The dispersion's lines are in the reciprocal axes of the conventional cell, and run from Γ up to the wave that doubles the primitive cell. A point with * is interpolated, which is least sure for the lowest branches, and can make a real mode imaginary.", "Wavevectors q are in the reciprocal axes of the conventional cell."], "values": {"has_imaginary_modes": false, "highest_frequency_cm-1": 238, "optical_frequencies_at_gamma_cm-1": [105, 124, 138, 142, 145, 150, 152, 155, 161, 166, 183, 189, 189, 196, 198, 201, 212, 225, 228, 228, 229], "frequencies_at_zone_boundary_cm-1": {"q = (0, 0, 1/2)": [71, 71, 88, 88, 113, 113, 138, 138, 150, 150, 157, 157, 162, 162, 196, 196, 197, 197, 212, 212, 225, 225, 228, 228], "q = (1/2, 0, 1/2)": [71, 71, 99, 99, 108, 108, 117, 117, 151, 151, 176, 176, 179, 179, 186, 186, 189, 189, 203, 203, 227, 227, 233, 233], "q = (1/2, 0, 0)": [80, 80, 89, 89, 112, 112, 122, 122, 136, 136, 163, 163, 182, 182, 187, 187, 192, 192, 215, 215, 224, 224, 234, 234], "q = (0, 1/2, 1/2)": [108, 108, 110, 110, 138, 138, 156, 156, 168, 168, 172, 172, 181, 181, 182, 182, 201, 201, 206, 206, 219, 219, 238, 238], "q = (1/2, 1/2, 0)": [111, 111, 111, 111, 145, 145, 145, 145, 168, 168, 168, 168, 177, 177, 177, 177, 212, 212, 212, 212, 226, 226, 226, 226], "q = (0, 1/2, 0)": [116, 116, 130, 130, 133, 133, 134, 134, 150, 150, 169, 169, 182, 182, 191, 191, 199, 199, 214, 214, 218, 218, 233, 233], "q = (1/2, 1/2, 1/2)": [120, 120, 120, 120, 139, 139, 139, 139, 156, 156, 156, 156, 181, 181, 181, 181, 211, 211, 211, 211, 228, 228, 228, 228]}, "dispersion_cm-1": {"(ζ, 0, 0)": {"ζ = 0": [0, 0, 0, 105, 124, 138, 142, 145, 150, 152, 155, 161, 166, 183, 189, 189, 196, 198, 201, 212, 225, 228, 229, 229], "ζ = 1/8*": [21, 23, 31, 106, 121, 136, 138, 141, 144, 149, 160, 166, 172, 180, 182, 189, 198, 199, 200, 215, 224, 228, 229, 230], "ζ = 1/4*": [42, 46, 60, 109, 111, 126, 133, 134, 140, 146, 170, 171, 173, 174, 180, 187, 196, 197, 204, 219, 223, 227, 231, 232], "ζ = 3/8*": [62, 68, 88, 97, 108, 115, 127, 131, 134, 142, 161, 168, 178, 181, 185, 187, 192, 195, 210, 219, 223, 225, 233, 233], "ζ = 1/2": [80, 80, 89, 89, 112, 112, 122, 122, 136, 136, 163, 163, 182, 182, 187, 187, 192, 192, 215, 215, 224, 224, 234, 234]}, "(0, ζ, 0)": {"ζ = 0": [0, 0, 0, 105, 124, 138, 142, 145, 150, 152, 155, 161, 166, 183, 189, 189, 196, 198, 201, 212, 225, 228, 229, 229], "ζ = 1/8*": [33, 46, 56, 114, 126, 132, 138, 140, 147, 154, 154, 163, 170, 184, 191, 193, 196, 199, 204, 215, 223, 226, 229, 229], "ζ = 1/4*": [66, 87, 102, 121, 126, 129, 131, 134, 147, 154, 160, 171, 172, 185, 193, 197, 199, 200, 208, 218, 219, 224, 228, 231], "ζ = 3/8*": [98, 114, 119, 125, 125, 129, 138, 140, 147, 158, 163, 164, 183, 183, 191, 193, 199, 201, 211, 215, 218, 224, 229, 234], "ζ = 1/2": [116, 116, 130, 130, 133, 133, 134, 134, 150, 150, 169, 169, 182, 182, 191, 191, 199, 199, 214, 214, 218, 218, 233, 233]}, "(0, 0, ζ)": {"ζ = 0": [0, 0, 0, 105, 124, 138, 142, 145, 150, 152, 155, 161, 166, 183, 189, 189, 196, 198, 201, 212, 225, 228, 229, 229], "ζ = 1/8*": [19, 23, 32, 102, 124, 138, 139, 144, 152, 152, 155, 161, 166, 178, 190, 190, 194, 198, 205, 213, 224, 228, 229, 229], "ζ = 1/4*": [38, 46, 63, 94, 120, 134, 134, 143, 151, 154, 156, 161, 164, 167, 192, 193, 193, 198, 211, 214, 221, 227, 229, 229], "ζ = 3/8*": [55, 68, 84, 90, 106, 127, 134, 142, 150, 155, 156, 156, 161, 163, 194, 195, 195, 198, 212, 213, 222, 227, 228, 229], "ζ = 1/2": [71, 71, 88, 88, 113, 113, 138, 138, 150, 150, 157, 157, 162, 162, 196, 196, 197, 197, 212, 212, 225, 225, 228, 228]}}, "density_of_states": {"bin_width_cm-1": 20, "percent_of_modes": [0, 0, 1, 2, 4, 10, 12, 11, 14, 16, 13, 15]}, "mean_frequency_cm-1": 167, "mean_frequency_by_element_cm-1": {"Zr": 165, "Se": 169}, "debye_temperature_of_the_mean_frequency_K": 320, "widest_gap_cm-1": 0, "zero_point_energy_meV_per_atom": 31.1, "vibrational_free_energy_meV_per_atom": {"50 K": 31, "100 K": 28, "200 K": 10, "298 K": -18, "600 K": -148, "1000 K": -380}, "vibrational_entropy_J_per_K_mol_atoms": {"50 K": 2.2, "100 K": 9.7, "200 K": 23.1, "298 K": 32.2, "600 K": 49.1, "1000 K": 61.7}, "isochoric_heat_capacity_J_per_K_mol_atoms": {"50 K": 5.9, "100 K": 15.7, "200 K": 22.0, "298 K": 23.6, "600 K": 24.6, "1000 K": 24.8}, "isochoric_specific_heat_at_298_K_J_per_g_K": 0.277, "mean_on_site_force_constant_N_per_m": {"Zr": 158, "Se": 142}, "rms_displacement_along_one_axis_at_298_K_Å": {"Zr": 0.068, "Se": 0.07}, "rms_displacement_along_one_axis_at_0_K_Å": {"Zr": 0.035, "Se": 0.038}, "rms_displacement_by_axis_at_298_K_Å": {"Zr": {"a": 0.063, "b": 0.072, "c": 0.067}, "Se": {"a": 0.07, "b": 0.069, "c": 0.071}}}, "structure": {"cell": {"a": 7.129, "b": 3.555, "c": 6.483}, "sites": [["Zr", "4c", 0.0063, 0.25, 0.2005], ["Se", "4c", 0.2187, 0.25, 0.5763]], "relaxed_in": "r²SCAN", "starting_structure": "a guess, made by putting other elements into a known structure and scaling its cell"}, "ground_state": {"method": "r²SCAN", "program": "dft", "energy_above_hull_meV_per_atom": 82, "magnetic_order": "none"}, "notes_on_the_results": {"notes": ["The zone's boundary is listed only where a wave doubles the cell. The softest mode there has 55% of its kinetic energy on Zr and 45% on Se, and moves the atoms mostly along b.", "The spectrum has no gap wider than 6 cm⁻¹.", "The remaining notes are on the crystal's structure and ground state.", "The crystal lies 82 meV per atom above another structure of this formula, one from the Materials Project in space group P-6m2."]}, "run_times": {"this_property": ["r²SCAN single point (8 atoms, 576 k-points): 79 s on 4 vCPUs (Intel Xeon).", "r²SCAN single point, 45 runs: from 31 s (8 atoms, 576 k-points) to 5.7 min (32 atoms, 144 k-points) on 16 vCPUs, summing to 89 min.", "phonopy, phonon spectrum and thermal properties from given force constants (8 atoms): 2 s on 4 vCPUs (AMD EPYC).", "phonopy, phonon density of states from given force constants (8 atoms): 1 s on 4 vCPUs (AMD EPYC).", "phonopy, phonon dispersion from given force constants (8 atoms): 1 s on 4 vCPUs (AMD EPYC).", "Together these used 24 vCPU-hours."]}}